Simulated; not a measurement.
{"formula": "Ba6ZrS8", "space_group": "Fm-3m", "property": "infrared spectrum", "method": {"name": "r²SCAN+rVV10, from the harmonic vibrations at Γ and the Born charges, with the response to a field in r²SCAN", "program": "dft", "known_error": "In our tests of r²SCAN on 200 measured infrared and Raman lines of 41 crystals, half of the frequencies were within 1.6% and nine in ten within 7%, soft ones worst, but no intensity was compared with a measurement."}, "notes": ["By symmetry, the optical modes are A1g + Eg + 2T2g, seen in Raman spectra alone; 6T1u, seen in infrared spectra alone; and A2u + Eu + T1g + 3T2u, seen in neither.", "Only a few kinds of bond are examined in naming a mode's motion, so it may also stretch others.", "The lines are at their harmonic, transverse frequencies. Stability away from Γ wasn't calculated. Intensities are areas, averaged over directions and for a mole of the formula as it's written. A relative one has the largest as 100, and is null where symmetry forbids the line. Only the main shares of the kinetic energy are given.", "The remaining notes are on the crystal's structure and ground state.", "The gap in r²SCAN+rVV10 is typically 20 to 30% too narrow, by our tests."], "caution": "Some of these results are doubtful; see the notes after them.", "values": {"infrared_active_lines": 6, "strongest_line_cm-1": 200, "its_intensity_km_per_mol": 2210, "total_intensity_km_per_mol": 6229, "highest_polar_longitudinal_frequency_cm-1": 285, "lines": [{"frequency_cm-1": 50, "symmetry": "T2u", "relative_intensity": null, "raman_active": false, "kinetic_energy": "Ba 93%"}, {"frequency_cm-1": 73, "symmetry": "T2u", "relative_intensity": null, "raman_active": false, "kinetic_energy": "Ba 97%"}, {"frequency_cm-1": 78, "symmetry": "T1u", "relative_intensity": 0, "raman_active": false, "kinetic_energy": "Ba 57%, Zr 27%, S 16%"}, {"frequency_cm-1": 90, "symmetry": "Eu", "relative_intensity": null, "raman_active": false, "kinetic_energy": "Ba 100%"}, {"frequency_cm-1": 91, "symmetry": "T1u", "relative_intensity": 3, "raman_active": false, "kinetic_energy": "Ba 89%"}, {"frequency_cm-1": 129, "symmetry": "T1u", "relative_intensity": 86, "raman_active": false, "kinetic_energy": "Ba 55%, S 35%"}, {"frequency_cm-1": 147, "symmetry": "A2u", "relative_intensity": null, "raman_active": false, "kinetic_energy": "Ba 100%"}, {"frequency_cm-1": 180, "symmetry": "T2u", "relative_intensity": null, "raman_active": false, "kinetic_energy": "S 90%", "motion": "bends ZrS₆ groups"}, {"frequency_cm-1": 181, "symmetry": "T1g", "relative_intensity": null, "raman_active": false, "kinetic_energy": "S 100%", "motion": "turns ZrS₆ groups"}, {"frequency_cm-1": 186, "symmetry": "T1u", "relative_intensity": 85, "raman_active": false, "kinetic_energy": "S 83%, Ba 16%"}, {"frequency_cm-1": 200, "symmetry": "T1u", "relative_intensity": 100, "raman_active": false, "kinetic_energy": "Zr 49%, S 41%", "motion": "stretches Zr–S antisymmetrically"}, {"frequency_cm-1": 200, "symmetry": "T2g", "relative_intensity": null, "raman_active": true, "kinetic_energy": "S 100%"}, {"frequency_cm-1": 202, "symmetry": "Eg", "relative_intensity": null, "raman_active": true, "kinetic_energy": "S 100%", "motion": "stretches Zr–S antisymmetrically"}, {"frequency_cm-1": 214, "symmetry": "T1u", "relative_intensity": 7, "raman_active": false, "kinetic_energy": "S 97%", "motion": "bends ZrS₆ groups"}, {"frequency_cm-1": 247, "symmetry": "T2g", "relative_intensity": null, "raman_active": true, "kinetic_energy": "S 100%", "motion": "bends ZrS₆ groups"}, {"frequency_cm-1": 288, "symmetry": "A1g", "relative_intensity": null, "raman_active": true, "kinetic_energy": "S 100%", "motion": "stretches Zr–S symmetrically"}]}, "structure": {"cell": {"a": 12.519}, "sites": [["Ba", "24d", 0, 0.25, 0.25], ["Zr", "4a", 0, 0, 0], ["S", "8c", 0.25, 0.25, 0.25], ["S", "24e", 0.2103, 0, 0]], "relaxed_in": "r²SCAN+rVV10", "starting_structure": "a calculated one, made by putting other elements into a structure from the Materials Project or the Crystallography Open Database and relaxing it with the learned potential PET-OMat"}, "ground_state": {"method": "r²SCAN+rVV10", "program": "dft", "energy_above_hull_meV_per_atom": 46, "magnetic_order": "none"}, "notes_on_the_results": {"notes": ["The second strongest line, at 129 cm⁻¹, is 86% as strong as the strongest, so a small error could make them change places.", "The Born charges, as means over directions and each element's atoms, are 2.59 for Ba, 4.44 for Zr and −2.50 for S. A line's dipole needn't follow from the mean Born charges, since their principal values run from 1.46 to 3.68 for Ba. A flat surface's strongest phonon polariton, at which the permittivity is −1, lies at 269 cm⁻¹."]}, "run_times": {"this_property": ["r²SCAN+rVV10 finite-difference Γ-point phonons with their ground state (15 atoms, 3×3×3 k-mesh): 23 s on 16 vCPUs (AMD EPYC).", "r²SCAN DFPT permittivity and Born charges with their ground state (15 atoms, 3×3×3 k-mesh, further k-points of its own for the field's response): 12 s on 16 vCPUs (AMD EPYC).", "Together these used 9.3 vCPU-minutes."]}}